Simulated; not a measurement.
{"series": "β-Hydride elimination from OMe in MH2(OMe), in the gas", "what_changes": "the central atom, M", "about": "These values are gathered from the members' own records, and the series may have further members that aren't given here. A pair of members is compared in the methods that have both. The methods disagree on it if two put it in opposite orders, each by more than any stated margin, and it's otherwise too close to tell if one is within that margin. Signs are counted likewise. A percentage is null where the mean size is within the margin. Agreement between methods doesn't show that they're right.", "quantities": [{"quantity": "the reaction's enthalpy at 298 K, in kJ/mol", "methods_and_checks": ["Single points, in Gaussian bases, on PBE0-D3(BJ) structures, with shared vibrational and spin–orbit terms. CCSD(T) is in a triple-zeta basis, with MP2's correction to quadruple zeta. A member may never have been made. The check that follows covers only the members that are marked as within it. On 16 measured enthalpies of reductive elimination (of H2, CH4, SiH4 or a halogen, mostly from groups 13 and 14), ωB97M-V is off by a mean of 11 kJ/mol (3.7%), and passes the marks that were set beforehand."], "members": [{"member": "BH2(OMe)", "ωB97M-V": 241.4, "PBE0-D3(BJ)": 252.4, "r²SCAN-D4": 249.2, "ωB97M(2)": 239.9, "CCSD(T)": 236.9}, {"member": "AlH2(OMe)", "ωB97M-V": 223.3, "PBE0-D3(BJ)": 229.4, "r²SCAN-D4": 231.8, "ωB97M(2)": 220.6, "CCSD(T)": 221.8}, {"member": "GaH2(OMe)", "ωB97M-V": 147.9, "PBE0-D3(BJ)": 157.9, "r²SCAN-D4": 159.4, "ωB97M(2)": 151.2, "CCSD(T)": 150.5}, {"member": "InH2(OMe)", "ωB97M-V": 118.5, "PBE0-D3(BJ)": 128.3, "r²SCAN-D4": 131.8, "ωB97M(2)": 122.0, "CCSD(T)": 120.7}, {"member": "PH2(OMe)", "ωB97M-V": 84.1, "PBE0-D3(BJ)": 89.0, "r²SCAN-D4": 84.4, "ωB97M(2)": 81.5, "CCSD(T)": 78.4}, {"member": "AsH2(OMe)", "ωB97M-V": 64.0, "PBE0-D3(BJ)": 70.7, "r²SCAN-D4": 67.5, "ωB97M(2)": 63.7, "CCSD(T)": 57.9}, {"member": "SbH2(OMe)", "ωB97M-V": 86.7, "PBE0-D3(BJ)": 93.1, "r²SCAN-D4": 93.3, "ωB97M(2)": 87.0, "CCSD(T)": 83.1}, {"member": "BiH2(OMe)", "ωB97M-V": 78.7, "PBE0-D3(BJ)": 86.6, "r²SCAN-D4": 89.2, "ωB97M(2)": 80.8, "CCSD(T)": 76.5}], "agreement": {"margin": 4.0, "all methods": {"on_each_member's_sign": {"agree": 8, "disagree": 0}, "on_each_pair's_order": {"agree": 26, "disagree": 1, "too_close_to_tell": 1}}, "PBE0-D3(BJ) against ωB97M-V": {"on_each_member's_sign": {"agree": 8, "disagree": 0}, "on_each_pair's_order": {"agree": 26, "disagree": 0, "too_close_to_tell": 2}, "mean_difference": 7.85, "mean_absolute_difference_as_percent_of_the_mean_size": 6.0, "mean_absolute_difference_in_changes_between_members_as_percent_of_their_mean_size": 3.4}, "r²SCAN-D4 against ωB97M-V": {"on_each_member's_sign": {"agree": 8, "disagree": 0}, "on_each_pair's_order": {"agree": 26, "disagree": 1, "too_close_to_tell": 1}, "mean_difference": 7.75, "mean_absolute_difference_as_percent_of_the_mean_size": 5.9, "mean_absolute_difference_in_changes_between_members_as_percent_of_their_mean_size": 6.6}, "ωB97M(2) against ωB97M-V": {"on_each_member's_sign": {"agree": 8, "disagree": 0}, "on_each_pair's_order": {"agree": 26, "disagree": 0, "too_close_to_tell": 2}, "mean_difference": 0.262, "mean_absolute_difference_as_percent_of_the_mean_size": 1.6, "mean_absolute_difference_in_changes_between_members_as_percent_of_their_mean_size": 3.9}, "CCSD(T) against ωB97M-V": {"on_each_member's_sign": {"agree": 8, "disagree": 0}, "on_each_pair's_order": {"agree": 26, "disagree": 0, "too_close_to_tell": 2}, "mean_difference": -2.35, "mean_absolute_difference_as_percent_of_the_mean_size": 2.7, "mean_absolute_difference_in_changes_between_members_as_percent_of_their_mean_size": 5.1}}}, {"quantity": "the saddle point's enthalpy over the separate reactants at 298 K, in kJ/mol", "methods_and_checks": ["Single points, in Gaussian bases, on PBE0-D3(BJ) structures, with shared vibrational and spin–orbit terms. CCSD(T) is in a triple-zeta basis, with MP2's correction to quadruple zeta. A member may never have been made. The check that follows covers only the members that are marked as within it. A check on 9 measured activation energies (of β-hydride elimination from alkyls of B, Al and Ga, and of the decay of SiH4, Si2H6 and GeH4) missed its marks, as only 5 gave a saddle in PBE0. With ωB97M-V added for such saddles, 9 of the same cases give one, and ωB97M-V is off by a mean of 10 kJ/mol (6.3%), and most on Si2H6, whose saddle lies under its products. Its changes between like molecules are 83% off, and too few are clear for a verdict."], "members": [{"member": "BH2(OMe)", "note": "PBE0-D3(BJ) gave no saddle here that could be followed down to both sides, so for this barrier the structures and vibrations of the saddle and the reactants are ωB97M-V's. In enthalpy the saddle lies below the separate products, so parting those takes more than this barrier.", "ωB97M-V": 235.2, "PBE0-D3(BJ)": 236.1, "r²SCAN-D4": 229.7, "ωB97M(2)": 237.1, "CCSD(T)": 238.6}, {"member": "AlH2(OMe)", "note": "In enthalpy the saddle lies below the separate products, so parting those takes more than this barrier.", "ωB97M-V": 183.4, "PBE0-D3(BJ)": 182.9, "r²SCAN-D4": 176.7, "ωB97M(2)": 184.6, "CCSD(T)": 186.3}, {"member": "GaH2(OMe)", "note": "In enthalpy the saddle lies below the separate products, so parting those takes more than this barrier.", "ωB97M-V": 142.0, "PBE0-D3(BJ)": 141.8, "r²SCAN-D4": 133.0, "ωB97M(2)": 145.8, "CCSD(T)": 146.3}, {"member": "InH2(OMe)", "ωB97M-V": 120.9, "PBE0-D3(BJ)": 119.9, "r²SCAN-D4": 111.9, "ωB97M(2)": 124.6, "CCSD(T)": 125.0}, {"member": "PH2(OMe)", "ωB97M-V": 318.6, "PBE0-D3(BJ)": 297.0, "r²SCAN-D4": 285.0, "ωB97M(2)": 318.6, "CCSD(T)": 309.6}, {"member": "AsH2(OMe)", "ωB97M-V": 291.1, "PBE0-D3(BJ)": 279.4, "r²SCAN-D4": 277.9, "ωB97M(2)": 297.6, "CCSD(T)": 297.7}, {"member": "SbH2(OMe)", "ωB97M-V": 239.7, "PBE0-D3(BJ)": 228.3, "r²SCAN-D4": 225.6, "ωB97M(2)": 244.7, "CCSD(T)": 243.3}, {"member": "BiH2(OMe)", "ωB97M-V": 213.1, "PBE0-D3(BJ)": 204.1, "r²SCAN-D4": 201.9, "ωB97M(2)": 218.6, "CCSD(T)": 217.5}], "agreement": {"margin": 4.0, "all methods": {"on_each_member's_sign": {"agree": 8, "disagree": 0}, "on_each_pair's_order": {"agree": 27, "disagree": 1}}, "PBE0-D3(BJ) against ωB97M-V": {"on_each_member's_sign": {"agree": 8, "disagree": 0}, "on_each_pair's_order": {"agree": 27, "disagree": 1}, "mean_difference": -6.81, "mean_absolute_difference_as_percent_of_the_mean_size": 3.2, "mean_absolute_difference_in_changes_between_members_as_percent_of_their_mean_size": 11.0}, "r²SCAN-D4 against ωB97M-V": {"on_each_member's_sign": {"agree": 8, "disagree": 0}, "on_each_pair's_order": {"agree": 27, "disagree": 1}, "mean_difference": -12.8, "mean_absolute_difference_as_percent_of_the_mean_size": 5.9, "mean_absolute_difference_in_changes_between_members_as_percent_of_their_mean_size": 10.7}, "ωB97M(2) against ωB97M-V": {"on_each_member's_sign": {"agree": 8, "disagree": 0}, "on_each_pair's_order": {"agree": 28, "disagree": 0}, "mean_difference": 3.45, "mean_absolute_difference_as_percent_of_the_mean_size": 1.6, "mean_absolute_difference_in_changes_between_members_as_percent_of_their_mean_size": 3.3}, "CCSD(T) against ωB97M-V": {"on_each_member's_sign": {"agree": 8, "disagree": 0}, "on_each_pair's_order": {"agree": 28, "disagree": 0}, "mean_difference": 2.54, "mean_absolute_difference_as_percent_of_the_mean_size": 2.2, "mean_absolute_difference_in_changes_between_members_as_percent_of_their_mean_size": 5.2}}}]}